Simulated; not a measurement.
{"formula": "NaEuP3O9", "space_group": "P-1", "property": "magnetic ground state among collinear orders", "method": {"name": "r²SCAN", "program": "dft", "known_error": "On compounds whose moments are Eu's in our tests, it told rightly whether a magnet has a net moment or is an antiferromagnet in 40 of 65, gave a net moment to 25 of the 51 antiferromagnets, and gave moments to all 6 that have no magnetic order. Its competing phases and elements may have used any of our builds. Put on one zero, their energies agreed within 0.13 meV per atom in nine of ten, but about one magnetic run in fifty ended in another state."}, "notes": ["The moments are spins alone, and a site's is that within a sphere whose radius is about 0.4 of its atom's shortest bond.", "r²SCAN can make the volume of a compound of divalent Eu 5% too small.", "r²SCAN puts europium's filled 4f states too high, so the real gap may be much wider than r²SCAN's."], "caution": "Some of these results are doubtful; see the notes after them.", "structure": {"cell": {"a": 6.823, "b": 7.146, "c": 7.731, "alpha": 83.93, "beta": 80.53, "gamma": 83.03}, "sites": [["Na", "2i", 0.0349, 0.1289, 0.1556], ["Eu", "2i", 0.4891, 0.7691, 0.8589], ["P", "2i", 0.1039, 0.6182, 0.2237], ["P", "2i", 0.2986, 0.8354, 0.4447], ["P", "2i", 0.3333, 0.2888, 0.7708], ["O", "2i", 0.1306, 0.3548, 0.6985], ["O", "2i", 0.1474, 0.7645, 0.0731], ["O", "2i", 0.1623, 0.4146, 0.1998], ["O", "2i", 0.1908, 0.6675, 0.392], ["O", "2i", 0.247, 0.8432, 0.6383], ["O", "2i", 0.2706, 0.009, 0.3234], ["O", "2i", 0.3178, 0.1147, 0.8978], ["O", "2i", 0.4155, 0.444, 0.8419], ["O", "2i", 0.4672, 0.2445, 0.5863]], "relaxed_in": "r²SCAN", "starting_structure": "a guess, made by putting other elements into another crystal's structure, and relaxing or resizing it with learned potentials"}, "values": {"magnetic_order": "ferromagnetic", "kind_of_order_is_decided_in_this_method": false, "net_moment_μB_per_formula_unit": 7.0, "magnetisation_T": 0.44, "site_moments_μB": {"Eu": 6.76}, "list_of_orders": [{"order": "parallel spins", "energy_meV_per_magnetic_atom": 0}, {"order": "spins opposed in none of the Eu–Eu pairs at 4.17 Å, none at 4.22 Å, none at 6.14 Å and all at 6.82 Å", "energy_meV_per_magnetic_atom": 0.0}, {"order": "spins opposed in none of the Eu–Eu pairs at 4.17 Å, none at 4.22 Å, all at 6.14 Å and none at 6.82 Å", "energy_meV_per_magnetic_atom": 0.1}, {"order": "spins opposed in none of the Eu–Eu pairs at 4.17 Å, all at 4.22 Å, none at 6.14 Å and none at 6.82 Å", "energy_meV_per_magnetic_atom": 0.1}, {"order": "spins opposed in all of the Eu–Eu pairs at 4.17 Å, all at 4.22 Å, none at 6.14 Å and none at 6.82 Å", "energy_meV_per_magnetic_atom": 0.1}]}, "ground_state": {"method": "r²SCAN", "program": "dft", "energy_above_hull_meV_per_atom": 15}, "notes_on_the_results": {"notes": ["By their coarse meshes of k-points, the list's energies can be several meV off.", "The lowest orders that were compared lie within 1 meV per magnetic atom of each other, so in this method the crystal would order only below about 10 K, if at all, unless other pairs of spins couple more strongly.", "Going by its formulas, the lowest mixture of competing phases holds more trivalent Eu than the crystal does. r²SCAN binds that ion too weakly, and so puts the crystal too low against that mixture.", "The magnetic order is undecided, since the lowest states are too close to rank with confidence. One of them has opposed spins and no net moment, and the values are for another.", "This is the lowest state found from 16 collinear starts. The list's distances and energies, per Eu, are from rougher runs with fewer k-points, on the structure relaxed from parallel spins. The gap depends on the order: in r²SCAN and on the same k-points, another state, with opposed spins and no net moment, has a gap that is 0.08 eV wider. The list leaves out further states, from +0.1 up."]}}